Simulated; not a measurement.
{"formula": "Ba3ZnRu2O9", "space_group": "P6_3/mmc", "property": "dielectric response", "method": {"name": "r²SCAN finite displacements for the vibrations and the Born charges, by forces and Berry phases, and HSE06 perturbation theory for the electronic permittivity, at 0 K, in its magnetic order", "program": "dft", "known_error": "In our tests of this method on magnetic insulators in which HSE06 gave a value, most of them with a U, the electronic permittivity was typically 5% from the measured one (12 crystals, whose mean errors reached 10%), and the static one typically 7% (15, many measured at room temperature, whose mean errors reached 21%), but no tested crystal had a moment on a 4d or 5d metal."}, "notes": ["Perturbation theory here doesn't take r²SCAN with spin, so the electronic permittivity is HSE06's, on the same structure.", "The indices and the reflectance, at normal incidence, hold well below the gap and above the vibrations, and the polarisability is by Clausius and Mossotti's relation. A single permittivity is a mean over directions, and the single index and the reflectance follow from the mean electronic permittivity. The principal indices are listed lowest first, and the birefringence is their spread.", "Tensors have x along a and y in the plane of a and b, and a Born tensor is that of the atom at its site's listed position, with a row for each direction of the field. An element's sites are numbered in the structure's order.", "The listed frequencies are harmonic, at Γ and transverse, with each degenerate set given once. Stability away from Γ wasn't calculated.", "The remaining notes are on the crystal's structure and ground state.", "r²SCAN can choose the wrong magnetic order, or give one to a crystal that really has none."], "caution": "Some of these results are doubtful; see the notes after them.", "values": {"static_permittivity": 21.3, "electronic_permittivity": 5.11, "ionic_permittivity": 16.2, "refractive_index": 2.26, "principal_refractive_indices": [2.19, 2.19, 2.393], "birefringence": 0.202, "reflectance_below_the_gap": 0.149, "electronic_polarisability_Å3_per_formula_unit": 28.3, "static_permittivity_tensor": [[19.1, 0, 0], [0, 19.1, 0], [0, 0, 25.8]], "electronic_permittivity_tensor": [[4.8, 0, 0], [0, 4.8, 0], [0, 0, 5.73]], "born_charges_e": [{"site": "Ba1", "mean": 2.72, "tensor": [[3.11, 0, 0], [0, 3.11, 0], [0, 0, 1.94]]}, {"site": "Ba2", "mean": 2.94, "tensor": [[2.87, 0, 0], [0, 2.87, 0], [0, 0, 3.07]]}, {"site": "Zn", "mean": 3.59, "tensor": [[3.58, 0, 0], [0, 3.58, 0], [0, 0, 3.61]]}, {"site": "Ru", "mean": 4.47, "tensor": [[3.75, 0, 0], [0, 3.75, 0], [0, 0, 5.92]]}, {"site": "O1", "mean": -2.28, "tensor": [[-1.28, 0, 0], [0, -2.6, 0], [0, 0, -2.96]]}, {"site": "O2", "mean": -2.38, "tensor": [[-1.6, 0, 0], [0, -3.11, -0.85], [0, -1.13, -2.44]]}], "infrared_active_frequencies_cm-1": [93, 106, 107, 128, 173, 179, 205, 299, 320, 387, 492, 498, 631, 664], "permittivity_that_each_adds": [0.56, 0.0, 2.24, 4.25, 3.56, 2.08, 0.09, 0.23, 1.01, 0.22, 0.43, 0.67, 0.71, 0.15], "other_optical_frequencies_cm-1": [56, 58, 74, 84, 94, 95, 101, 105, 113, 119, 128, 132, 148, 149, 157, 161, 163, 173, 201, 240, 243, 247, 253, 254, 258, 292, 325, 326, 354, 360, 364, 383, 416, 423, 493, 552, 563, 569, 582, 584, 620, 706, 754, 758], "highest_polar_longitudinal_frequency_cm-1": 720}, "structure": {"cell": {"a": 5.779, "c": 14.187}, "sites": [["Ba", "2b", 0, 0, 0.25], ["Ba", "4f", "1/3", "2/3", 0.0898], ["Zn", "2a", 0, 0, 0], ["Ru", "4f", "1/3", "2/3", 0.654], ["O", "6h", 0.5164, 0.0328, 0.25], ["O", "12k", 0.1716, 0.3432, 0.5838]], "relaxed_in": "r²SCAN", "starting_structure": "a calculated one from the Materials Project"}, "ground_state": {"method": "r²SCAN", "program": "dft", "energy_above_hull_meV_per_atom": 0, "magnetic_order": "antiferromagnetic"}, "notes_on_the_results": {"notes": ["Of the 16.2 that the ions add to the mean permittivity, 4.25 comes from the vibration at 128 cm⁻¹ (kinetic energy 51% Ba, 23% Ru and 19% O), 3.56 from that at 173 cm⁻¹ (77% Zn and 15% O) and 2.24 from that at 107 cm⁻¹ (54% Ba, 27% Ru and 18% O). The lowest vibration that adds 0.1 or more is at 93 cm⁻¹ (90% Ba), and adds 0.56. The polar vibrations' mean frequency, weighted by what each adds and taken over inverse squares, is 149 cm⁻¹.", "The lowest optical vibration's kinetic energy is 61% Ba, 23% Ru and 16% O, and the highest one's 95% O.", "Where the gap without exact exchange is narrow or closed, as it is here, HSE06's electronic permittivity can be far off.", "The structure's symmetry forbids piezoelectricity.", "For comparison, the crystal was relaxed again and calculated wholly in PBEsol, with a U of 3.5 eV on Ru. Its volume there is 2.0% smaller. Its gap on the k-mesh is then 1.39 eV. That gives a mean electronic permittivity of 6.63 and a static one of 24.6, with the lowest vibration at 53 cm⁻¹. That relaxation, and any run in PBEsol with phonons or Berry phases, count in this record's times, but not in its values.", "The remaining notes are on the crystal's structure and ground state.", "Without a U, the gap in r²SCAN of a compound with moments on an open d shell can be several times too narrow.", "The ground state leaves out spin–orbit coupling, which is strong on Ru, and can change or remove the moments, and with them the order and any gap."]}, "run_times": {"this_property": ["r²SCAN finite-difference Γ-point phonons with their ground state (30 atoms, 81 k-points, spin-polarised): 17 min on 16 vCPUs (AMD EPYC).", "r²SCAN single point with Berry-phase polarisation, 15 runs (30 atoms, 147 k-points, spin-polarised): 2.8 to 8.8 min each on 16 vCPUs (AMD EPYC), summing to 84 min.", "HSE06 single point (30 atoms, 32 k-points, spin-polarised): 2.4 min on 16 vCPUs (AMD EPYC).", "HSE06 DFPT permittivity and Born charges with their ground state (30 atoms, 32 k-points, spin-polarised): 23 min on 32 vCPUs (AMD EPYC).", "PBEsol+U single point (30 atoms, 32 k-points, spin-polarised): 29 s on 4 vCPUs (AMD EPYC).", "PBEsol+U single point (30 atoms, 147 k-points, spin-polarised): 27 s on 16 vCPUs (AMD EPYC).", "PBEsol+U relaxation (30 atoms, 32 k-points, spin-polarised, 7 steps): 22 s on 16 vCPUs (AMD EPYC).", "PBEsol+U single point with band energies, 3 runs (30 atoms, 147 k-points, spin-polarised): from 25 s (bands at 10 k-points) to 53 s (bands at 41 k-points) on 16 vCPUs (AMD EPYC), summing to 1.8 min.", "PBEsol+U DFPT Γ-point phonons, permittivity and Born charges with their ground state (30 atoms, 108 k-points, further k-points of its own for the field's response, spin-polarised): 6.6 min on 16 vCPUs (AMD EPYC).", "Together these used 42 vCPU-hours."]}}